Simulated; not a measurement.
{"formula": "LaTa3O9", "space_group": "C2/m", "property": "point defect", "of": {"defect": "O vacancy", "site": ["O", "4i", 0.3248, 0, 0.0004]}, "method": {"name": "HSE06 supercell at one k-point, with the atoms held where r²SCAN left them after a search in PBEsol, and corrected for its size", "program": "VASP 6.6.1, with our DFT code for the band gap and the permittivities, and pydefect 0.10.1 for the correction", "known_error": "Seven anion vacancies' levels were 0.5 eV from measured ones on average."}, "notes": ["A shallow level's depth isn't the hybrid's own, since the model takes its mass and permittivity from the study in r²SCAN. In such a compound of Ta, HSE06's gap may be too wide as well as too narrow, and the levels' depths err with it.", "The remaining notes are on the crystal's structure and ground state.", "The gap in r²SCAN is typically 20 to 30% too narrow, by our tests."], "caution": "Some of these results are doubtful; see the notes after them.", "values": {"host_band_gap_eV": 3.79, "stable_charges": [2, 1, 0], "further_charges_may_be_stable": true, "transition_levels": [{"charges": "+2/+1", "above_valence_band_eV": 3.79, "below_conduction_band_eV": 0.0, "kind": "shallow donor"}, {"charges": "+1/0", "above_valence_band_eV": 3.79, "below_conduction_band_eV": 0.0, "kind": "shallow donor"}]}, "structure": {"cell": {"a": 16.651, "b": 5.541, "c": 9.689, "beta": 125.02}, "sites": [["La", "4i", 0.1681, 0, 0.0008], ["Ta", "4i", 0.0846, 0, 0.2518], ["Ta", "4i", 0.2473, 0, 0.734], ["Ta", "4i", 0.424, 0, 0.26], ["O", "2a", 0, 0, 0], ["O", "2d", 0, 0.5, 0.5], ["O", "4i", 0.1656, 0, 0.4963], ["O", "4i", 0.3248, 0, 0.0004], ["O", "8j", 0.0091, 0.2406, 0.7673], ["O", "8j", 0.165, 0.2412, 0.233], ["O", "8j", 0.1734, 0.2495, 0.7703]], "relaxed_in": "r²SCAN", "starting_structure": "a calculated one from the Materials Project"}, "ground_state": {"method": "r²SCAN", "program": "our DFT code", "energy_above_hull_meV_per_atom": 16, "magnetic_order": "none"}, "notes_on_the_results": {"notes": ["Charges from +2 to 0 were calculated, in a supercell of 78 atoms whose images lie 9.7 Å apart. There, at one mean-value k-point, away from Γ, VASP relaxed eight defect structures with PBEsol, and then, with r²SCAN, the best at each charge that the defect held. A relaxation stops, often at its first step in the second functional, once it is predicted to gain under 4 meV more in the first or 8 meV in the second, and that gain is counted. One that runs out of steps may have up to 50 meV left. The size correction (after Kumagai and Oba) uses a static permittivity of 58 to 131 by axis. Of three sites it is on the one that is lowest at a charge of +2, by 1.15 and 1.42 eV in PBEsol. Its other charges were started only there, and on another site its levels may differ. Of the seven sites that O has, only three were calculated.", "VASP then ran HSE06 on two of the defect's structures and on the perfect cell, with the atoms held. Those are the states that were stable in r²SCAN or might become so, and the hybrid hasn't tested any other charge. The valence-band top is the perfect cell's highest level, moved by r²SCAN's step from its k-point to the true top, and the gap of 3.8 eV is HSE06's by our DFT code. These values leave out spin–orbit coupling, which narrows the ground state's gap by 0.05 eV.", "As the Fermi level rises through the gap, the defect's charge goes from +2 to +1, then 0. (+2/+1) is shallow: no deeper state of its electron was found, and a hydrogen-like model with a calculated band mass of 0.51 free-electron masses binds it by under 0.01 eV. (+1/0) is shallow: no deeper state of its electron was found, and a hydrogen-like model with a calculated band mass of 0.51 free-electron masses binds it by under 0.01 eV. No negative state was found to be stable in the gap.", "Counting from the valence-band top, the study from r²SCAN's energies, in the same gap, has (+2/+1) shallow, under 0.01 eV from the conduction-band bottom by a hydrogen-like model; (+1/0) shallow, under 0.01 eV from the conduction-band bottom by a hydrogen-like model.", "At a charge of +2, its 2 nearest Ta (at first 2.07 to 2.12 Å away) move about 0.15 Å outwards.", "In HSE06 some of the charge is in a band at a charge of +1, so that state is left out.", "No run was made at a negative charge, since the search stops where PBEsol shows no level of the defect's own for more electrons, so such a state isn't ruled out.", "These further numbers aren't settled. A state at a charge of +1 isn't counted, since some of the charge is in a band. If it is counted, then by HSE06's own states, at +2 and +1, (+2/+1) lies 0.28 eV inside the conduction band. The energy of so spread an electron depends on the cell. At its one k-point, the perfect crystal's lowest empty level lies 0.36 eV above the conduction-band bottom, and the electron gains up to 0.12 eV by exchange with itself.", "The remaining notes are on the crystal's structure and ground state.", "The crystal lies 16 meV per atom above another structure of this formula, one built by analogy with a form of PrTa₃O₉, in space group P2_1/m.", "Another structure of this formula, a measured one (COD 1540895) in space group Pnma, lies 12 meV per atom below the crystal."]}, "run_times": {"this_property": ["Our DFT code, r²SCAN single point (26 atoms, 36 k-points): 16 s on 4 vCPUs (AMD EPYC).", "Our DFT code, HSE06 single point with band energies (26 atoms, 36 k-points, bands at 4 k-points): 4.8 min on 16 vCPUs (AMD EPYC).", "Our DFT code, r²SCAN single point with band energies (26 atoms, 72 k-points, bands at 4 k-points): 10 s on 16 vCPUs (AMD EPYC).", "Our DFT code, r²SCAN DFPT Γ-point phonons, permittivity and Born charges with their ground state (26 atoms, 36 k-points, further k-points of its own for the field's response): 1.9 min on 16 vCPUs (AMD EPYC).", "Our DFT code, r²SCAN DFPT Γ-point phonons with their ground state (26 atoms, 108 k-points): 2.4 min on 16 vCPUs (AMD EPYC).", "pydefect, finite-size charge corrections, 9 runs: 2 to 5 s each on 4 vCPUs, summing to 32 s.", "Its runs, timed or not, include those on the perfect crystal, and the semilocal search for the defect's structures."]}}